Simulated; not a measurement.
{"formula": "CdZnTe2", "space_group": "R3m", "property": "refractive index and optical absorption", "method": {"name": "r²SCAN+rVV10 by independent particles, moved to HSE06's gap, without excitons, local fields, phonons or spin–orbit coupling", "program": "dft", "known_error": "In our tests on 54 crystals with direct gaps over 1.2 eV, it missed the refractive index measured below the gap by 3% on average, while Abbe numbers were about a quarter too high, and absorption near the edge was often only half the measured."}, "notes": ["If p, d or f levels of Te form a band edge, spin–orbit coupling mixes them, which can shrink the spread between polarisations.", "The onsets share the error of HSE06's gap. In our tests on 150 semiconductors to which it gave 1 to 4 eV, HSE06 missed the measured gap by 0.3 eV on average, and was up to about 1 eV too narrow in ionic ones.", "The remaining notes are on the crystal's structure and ground state.", "The gap in r²SCAN+rVV10 is typically 20 to 30% too narrow, by our tests.", "With spin–orbit coupling a gap in r²SCAN+rVV10 is usually too narrow, so it needn't be nearer the real one than the gap without."], "caution": "Some of these results are doubtful; see the notes after them.", "values": {"refractive_index_at_long_wavelengths": 2.71, "electronic_permittivity": 7.36, "refractive_index_at_589_nm": 3.03, "refractive_index_at_589_nm_by_polarisation": {"across c": 3.01, "along c": 3.08}, "birefringence_at_long_wavelengths": 0.023, "birefringence_at_589_nm": 0.077, "abbe_number": null, "onset_of_direct_absorption_at_1_per_μm_eV": 1.78, "onset_above_band_gap_eV": 0.09, "onset_of_direct_absorption_at_10_per_μm_eV": 3.0, "direct_absorption_at_589_nm_per_μm": 3.2, "efficiency_of_an_ideal_solar_cell_0.5_μm_thick_by_direct_absorption_percent": 25.7}, "structure": {"cell": {"a": 4.446, "c": 21.933}, "sites": [["Cd", "3a", 0, 0, 0], ["Zn", "3a", 0, 0, 0.4977], ["Te", "3a", 0, 0, 0.128], ["Te", "3a", 0, 0, 0.6176]], "relaxed_in": "r²SCAN+rVV10", "starting_structure": "a calculated one from the Alexandria database"}, "ground_state": {"method": "r²SCAN+rVV10", "program": "dft", "energy_above_hull_meV_per_atom": 21, "magnetic_order": "none"}, "notes_on_the_results": {"notes": ["Every transition is moved up by 0.45 eV, which makes the least direct gap 1.69 eV, as in HSE06. That is also its band gap.", "The transition across r²SCAN+rVV10's least direct gap, at Γ, is allowed: its Kane energy 2|p|²/m is 6.05 eV, as a mean over polarisations (9.1 across c and 0.00 along c). That is summed over the 2 transitions within about 0.03 eV of the lowest.", "Some polarisation reaches 1 per μm at 1.73 eV, and at 1.87 eV all of them do, a spread of 0.14 eV. By axis, it is first reached at 1.73 eV across c and 1.87 eV along c.", "Up to 9 eV, the mean ε₂, smoothed, has peaks of 18 at 5.2 eV and 9.8 at 6.6 eV.", "Light of 589 nm lies above the direct gap, so the index there is the real part of a complex one, which we haven't tested and which can change fast with the wavelength. The mean index rises by 0.1322 from 656 to 486 nm, for an Abbe number of 15.4, which doesn't count, since the crystal absorbs at or near those wavelengths.", "Sunlight (AM1.5G) offers 22.8 mA/cm² above the band gap of 1.69 eV, of which a film 500 nm thick on a mirror, with no reflection at its front, absorbs 20.1. With only the radiative loss of a perfect absorber with that gap, a film's efficiency would be 25.7%.", "Spin–orbit coupling, which is left out, narrows the least direct gap by 0.31 eV, and may move the onsets by as much. The absorption at 589 nm could then be much stronger. A solar cell's efficiency could be far from this one.", "The remaining notes are on the crystal's structure and ground state.", "Another structure of this formula, one from the Materials Project in space group I-42d, lies 18 meV per atom below the crystal."]}, "run_times": {"this_property": ["HSE06 single point with band energies (4 atoms, 108 k-points, bands at 1 k-point): 12 s on 16 vCPUs (AMD EPYC).", "r²SCAN+rVV10 single point with independent-particle optics, 2 runs (4 atoms, 196 k-points): 20 s (1 k-point for the optics, 8 empty bands) and 3.4 min (23 empty bands) on 4 vCPUs (AMD EPYC).", "Together these used 18 vCPU-minutes."]}}